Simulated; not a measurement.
{"formula": "CuPS4", "space_group": "C2/c", "property": "infrared spectrum", "method": {"name": "r²SCAN+rVV10, from the harmonic vibrations at Γ and the Born charges, with the response to a field in r²SCAN", "program": "dft", "known_error": "In our tests of r²SCAN on 200 measured infrared and Raman lines of 41 crystals, half of the frequencies were within 1.6% and nine in ten within 7%, soft ones worst, but no intensity was compared with a measurement."}, "notes": ["By symmetry, the optical modes are 7Ag + 8Bg, seen in Raman spectra alone; and 9Au + 9Bu, seen in infrared spectra alone.", "Only a few kinds of bond are examined in naming a mode's motion, so it may also stretch others.", "The lines are at their harmonic, transverse frequencies. Stability away from Γ wasn't calculated. Intensities are areas, averaged over directions and for a mole of the formula as it's written. A relative one has the largest as 100, and is null where symmetry forbids the line. Brackets give the direction of the field that is absorbed. Only the main shares of the kinetic energy are given.", "The remaining notes are on the crystal's structure and ground state.", "r²SCAN+rVV10 puts Cu's and Ag's filled d levels too high, so such a compound's gap is typically 0.6 to 1.1 eV too narrow, and can close."], "caution": "The crystal's structure or ground state is in some doubt; see the notes after the results.", "structure": {"cell": {"a": 12.118, "b": 8.934, "c": 5.573, "beta": 106.93}, "sites": [["Cu", "4c", 0.25, 0.25, 0], ["P", "4e", 0, 0.7483, 0.25], ["S", "8f", 0.0986, 0.3687, 0.0508], ["S", "8f", 0.1305, 0.1342, 0.6752]], "relaxed_in": "r²SCAN+rVV10", "starting_structure": "a calculated one from the Alexandria database"}, "values": {"infrared_active_lines": 18, "strongest_line_cm-1": 598, "its_intensity_km_per_mol": 1009, "total_intensity_km_per_mol": 1871, "highest_polar_longitudinal_frequency_cm-1": 631, "lines": [{"frequency_cm-1": 61, "symmetry": "Bg", "relative_intensity": null, "raman_active": true, "kinetic_energy": "S 92%"}, {"frequency_cm-1": 73, "symmetry": "Ag", "relative_intensity": null, "raman_active": true, "kinetic_energy": "S 82%, P 18%"}, {"frequency_cm-1": 73, "symmetry": "Bg", "relative_intensity": null, "raman_active": true, "kinetic_energy": "S 90%"}, {"frequency_cm-1": 75, "symmetry": "Bu (⊥ b)", "relative_intensity": 0, "raman_active": false, "kinetic_energy": "S 50%, Cu 50%"}, {"frequency_cm-1": 80, "symmetry": "Bu (⊥ b)", "relative_intensity": 0, "raman_active": false, "kinetic_energy": "S 95%"}, {"frequency_cm-1": 80, "symmetry": "Au (∥ b)", "relative_intensity": 0, "raman_active": false, "kinetic_energy": "Cu 56%, S 44%"}, {"frequency_cm-1": 123, "symmetry": "Ag", "relative_intensity": null, "raman_active": true, "kinetic_energy": "S 100%"}, {"frequency_cm-1": 127, "symmetry": "Au (∥ b)", "relative_intensity": 0, "raman_active": false, "kinetic_energy": "S 93%"}, {"frequency_cm-1": 142, "symmetry": "Bu (⊥ b)", "relative_intensity": 0, "raman_active": false, "kinetic_energy": "Cu 61%, S 33%"}, {"frequency_cm-1": 143, "symmetry": "Au (∥ b)", "relative_intensity": 0, "raman_active": false, "kinetic_energy": "Cu 56%, S 38%"}, {"frequency_cm-1": 169, "symmetry": "Au (∥ b)", "relative_intensity": 0, "raman_active": false, "kinetic_energy": "S 54%, Cu 46%"}, {"frequency_cm-1": 187, "symmetry": "Bg", "relative_intensity": null, "raman_active": true, "kinetic_energy": "S 79%, P 21%"}, {"frequency_cm-1": 190, "symmetry": "Ag", "relative_intensity": null, "raman_active": true, "kinetic_energy": "S 78%, P 22%"}, {"frequency_cm-1": 203, "symmetry": "Bg", "relative_intensity": null, "raman_active": true, "kinetic_energy": "S 69%, P 31%"}, {"frequency_cm-1": 225, "symmetry": "Bu (⊥ b)", "relative_intensity": 1, "raman_active": false, "kinetic_energy": "S 69%, P 22%"}, {"frequency_cm-1": 234, "symmetry": "Au (∥ b)", "relative_intensity": 2, "raman_active": false, "kinetic_energy": "S 71%, P 21%"}, {"frequency_cm-1": 247, "symmetry": "Bu (⊥ b)", "relative_intensity": 45, "raman_active": false, "kinetic_energy": "S 62%, P 26%"}, {"frequency_cm-1": 283, "symmetry": "Ag", "relative_intensity": null, "raman_active": true, "kinetic_energy": "S 99%"}, {"frequency_cm-1": 284, "symmetry": "Bg", "relative_intensity": null, "raman_active": true, "kinetic_energy": "S 99%"}, {"frequency_cm-1": 326, "symmetry": "Ag", "relative_intensity": null, "raman_active": true, "kinetic_energy": "S 100%"}, {"frequency_cm-1": 328, "symmetry": "Bg", "relative_intensity": null, "raman_active": true, "kinetic_energy": "S 93%"}, {"frequency_cm-1": 359, "symmetry": "Bu (⊥ b)", "relative_intensity": 29, "raman_active": false, "kinetic_energy": "Cu 59%, S 41%"}, {"frequency_cm-1": 370, "symmetry": "Au (∥ b)", "relative_intensity": 0, "raman_active": false, "kinetic_energy": "S 50%, Cu 50%"}, {"frequency_cm-1": 378, "symmetry": "Bu (⊥ b)", "relative_intensity": 2, "raman_active": false, "kinetic_energy": "S 53%, Cu 46%"}, {"frequency_cm-1": 378, "symmetry": "Au (∥ b)", "relative_intensity": 0, "raman_active": false, "kinetic_energy": "S 51%, Cu 48%"}, {"frequency_cm-1": 423, "symmetry": "Au (∥ b)", "relative_intensity": 0, "raman_active": false, "kinetic_energy": "S 99%"}, {"frequency_cm-1": 430, "symmetry": "Ag", "relative_intensity": null, "raman_active": true, "kinetic_energy": "S 100%"}, {"frequency_cm-1": 548, "symmetry": "Ag", "relative_intensity": null, "raman_active": true, "kinetic_energy": "P 59%, S 41%", "motion": "stretches P–S"}, {"frequency_cm-1": 550, "symmetry": "Au (∥ b)", "relative_intensity": 4, "raman_active": false, "kinetic_energy": "P 56%, S 42%", "motion": "stretches P–S"}, {"frequency_cm-1": 554, "symmetry": "Bu (⊥ b)", "relative_intensity": 2, "raman_active": false, "kinetic_energy": "P 58%, S 41%", "motion": "stretches P–S"}, {"frequency_cm-1": 561, "symmetry": "Bg", "relative_intensity": null, "raman_active": true, "kinetic_energy": "P 61%, S 39%", "motion": "stretches P–S"}, {"frequency_cm-1": 598, "symmetry": "Bu (⊥ b)", "relative_intensity": 100, "raman_active": false, "kinetic_energy": "P 59%, S 40%", "motion": "stretches P–S"}, {"frequency_cm-1": 611, "symmetry": "Bg", "relative_intensity": null, "raman_active": true, "kinetic_energy": "P 62%, S 38%", "motion": "stretches P–S"}]}, "ground_state": {"method": "r²SCAN+rVV10", "program": "dft", "energy_above_hull_meV_per_atom": 51, "magnetic_order": "none"}, "notes_on_the_results": {"notes": ["The Born charges, as means over directions and each element's atoms, are 0.34 for Cu, 2.83 for P and −0.79 for S. A line's dipole needn't follow from the mean Born charges, since their principal values run from −0.12 to 0.85 for Cu, from 0.74 to 6.52 for P and from −1.88 to −0.10 for S.", "The remaining notes are on the crystal's structure and ground state.", "The crystal's relaxation began in space group P-1 with 12 atoms in the primitive cell, and ended within 0.03 Å of the higher symmetry of space group C2/c.", "Learned potentials relaxed some other structures of this formula and put them higher, and DFT didn't calculate them, so one may still be lower."]}, "run_times": {"this_property": ["r²SCAN+rVV10 finite-difference Γ-point phonons with their ground state (12 atoms, 80 k-points): 3.4 min on 16 vCPUs (Intel Xeon).", "r²SCAN DFPT permittivity and Born charges with their ground state (12 atoms, 80 k-points, further k-points of its own for the field's response): 27 s on 16 vCPUs (AMD EPYC).", "Together these used 61 vCPU-minutes."]}}